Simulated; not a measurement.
{"formula": "TiMn2Co5", "space_group": "I4/mmm", "property": "relaxed structure and formation energy", "method": {"name": "r²SCAN", "program": "dft", "known_error": "On magnetic metals in our tests, it missed measured formation enthalpies by 0.08 eV per atom and volumes by 2% on average. Its competing phases and elements may have used any of our builds. Put on one zero, their energies agreed within 0.13 meV per atom in nine of ten, but about one magnetic run in fifty ended in another state."}, "notes": ["A learned potential took the relaxation's first steps, and DFT finished it. No distortion of lower symmetry was looked for, except any that an order of spins or orbitals brings, so the crystal may be unstable against one.", "The hull is built from a list of measured and predicted phases of these elements, in the same method. Most of those were relaxed by a learned potential and then loosely by DFT, which in a few left the potential's cell as it was.", "In our tests the cohesive energies of 22 transition metals missed by 0.4 eV per atom on average, and a compound carries its elements' errors in proportion.", "The states at the Fermi level are averaged over about 0.1 eV.", "A label such as Co1 counts that element's sites, in the structure's order.", "The formation energy is relative to ω-Ti (lower in r²SCAN than its usual form), antiferromagnetic δ-Mn (lower in r²SCAN than its usual form) and ferromagnetic fcc Co (lower in r²SCAN than its usual form).", "Our list of phases has no other structure of this formula, so none was compared.", "r²SCAN puts the magnetic metals Cr, Fe and Co too low in energy beside many of their compounds, so one that has been made can seem unstable, most of all where that element is among its competing phases. In our tests, the formation energies of CoSb, Co₂P, Zr₂Co, HfCo₂, FeGe, FeSi and Cr₃Si lay about 0.1 to 0.2 eV per atom above measured ones, but those of Pt's alloys with Cr or Fe (CrPt₃, FePt, FePt₃ and Fe₃Pt) lay about as far below.", "r²SCAN can give a metal moments that are too large, or that the real one lacks, and can choose the wrong order."], "structure": {"cell": {"a": 4.075, "c": 11.55}, "sites": [["Ti", "2a", 0, 0, 0], ["Mn", "4e", 0, 0, 0.2528], ["Co", "2b", 0, 0, 0.5], ["Co", "8g", 0, 0.5, 0.1223]], "relaxed_in": "r²SCAN", "before_relaxation": {"source": "a calculated one from the Alexandria database", "space_group": "I4/mmm", "cell": {"a": 4.047, "c": 11.662}, "sites": [["Ti", "2a", 0, 0, 0], ["Mn", "4e", 0, 0, 0.2512], ["Co", "2b", 0, 0, 0.5], ["Co", "8g", 0, 0.5, 0.1249]]}}, "values": {"formation_energy_eV_per_atom": -0.204, "energy_above_hull_meV_per_atom": 42, "cohesive_energy_eV_per_atom": 4.55, "band_gap_eV": 0.0, "states_at_fermi_level_per_eV_per_atom": 0.63, "unenhanced_sommerfeld_coefficient_mJ_per_K2_per_mol_of_atoms": 1.48, "density_g_per_cm3": 7.84, "volume_Å3_per_atom": 11.99, "magnetic_order": "ferrimagnetic", "kind_of_order_is_decided_in_this_method": true, "net_moment_μB_per_formula_unit": 13.83, "dimensions_of_bonding": 3, "is_polar": false, "nearest_neighbours_Å": {"Co–Co": 2.48, "Ti–Co": 2.48, "Mn–Co": 2.5}, "neighbours": {"Ti": "12 Co (8 at 2.48 and 4 at 2.88 Å) and 2 Mn at 2.92 Å", "Mn": "9 Co (4 at 2.50, 4 at 2.53 and 1 at 2.86 Å), 4 Mn at 2.88 Å and 1 Ti at 2.92 Å", "Co1": "8 Co at 2.48 Å, 2 Mn at 2.86 Å and 4 Ti at 2.88 Å", "Co2": "2 Ti at 2.48 Å, 8 Co (2 at 2.48 and 6 at 2.82 to 2.95 Å) and 4 Mn (2 at 2.50 and 2 at 2.53 Å)"}, "lowest_mixture_of_other_formulas": [{"formula": "TiMnCo2", "space_group": "Fm-3m", "share_of_atoms": 0.5, "formation_energy_eV_per_atom": -0.378, "structure_is_from": "the Materials Project"}, {"formula": "MnCo2", "space_group": "Cmmm", "share_of_atoms": 0.375, "formation_energy_eV_per_atom": -0.151, "structure_is_from": "our own calculations"}, {"formula": "Co", "share_of_atoms": 0.125}], "energy_above_that_mixture_meV_per_atom": 42}, "run_times": {"relaxation_and_ground_state": ["The learned potential PET-OMat, first guess at the structure, which DFT may not use (8 atoms): 8 s on 4 vCPUs (Intel Xeon).", "r²SCAN single point, 3 runs (8 atoms, spin-polarised): from 14 s (100 k-points) to 2.5 min (512 k-points, light settings) on 4 vCPUs, summing to 3.8 min.", "r²SCAN relaxation, 3 runs (spin-polarised): from 16 s (8 atoms, 400 k-points, 6 steps) to 29 s (16 atoms, 196 k-points, 6 steps) on 16 vCPUs, summing to 67 s.", "r²SCAN single point, 11 runs (spin-polarised): from 9 s (8 atoms, 512 k-points, light settings) to 41 s (16 atoms, 256 k-points, light settings) on 4 vCPUs, summing to 4.5 min.", "r²SCAN single point, 9 runs (16 atoms, spin-polarised): from 10 s to 38 s (both of those: 256 k-points, light settings) on 16 vCPUs, summing to 3.2 min.", "r²SCAN single point with band energies (8 atoms, 864 k-points, bands at 187 k-points, spin-polarised): 15 s on 16 vCPUs (AMD EPYC).", "Together these used 1.8 vCPU-hours."]}}